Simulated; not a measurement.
{"material": "amorphous SiO₂/largely crystalline HfO₂ with an oxide layer of Pb", "family": "dipole layers between amorphous silica and largely crystalline hafnia", "design": {"dopant": "Pb", "codopant": null, "share": 50}, "added_cations_1e14_per_cm2": {"Pb": 7.26}, "method": "Learned potentials made this structure. NEP89 quenched the two films, and PET-MAD relaxed them, and then, with every mass set to 25 u, melted the middle of the stack at 5000 K, held it at 3200 K for 4.5 ps, cooled it to 1400 K in 9 ps and then to 100 K, and relaxed it. r²SCAN at 500 eV (PAW, Γ point, dipole correction) then relaxed it for up to 12 steps, towards 0.12 eV/Å. Atoms tagged 0 stayed where the potentials put them, and those tagged 2 moved as one body. The undoped stacks' and crystalline oxides' values were calculated beforehand in the DFT code, with the same PAW files. A threshold shift is the vacuum step of a blank, which is the same stack with a layer of HfO₂, less this stack's.", "check_against_measurements": "This method missed its check: for six elements, differences between mean shifts were 0.32 V off, where 0.25 was allowed and predicting no change gives 0.44. That supports a large change's direction, and not its size. The other quantities are unchecked. No measured shift was compared for Pb.", "limits": "There is no silicon channel, gate metal or fixed charge, and the layer was put at the interface by hand. The potentials have no explicit long-range electrostatics. PET-MAD's energies favour large dipoles more than r²SCAN's do, so it probably exaggerates differences between layers. The slab's free faces can set its gap. The melt's height is fixed by an assumed volume for each oxide, which the added thickness mostly repeats.", "note": "This is one small glass. Its step scatters from glass to glass by 0.6 to 1.2 V, depending on the layer, so only the mean of many is a prediction. A state's shares are as the DFT code divides it among the atoms, and another division would give other shares.", "zero_of_the_shifts": "The blank only adds HfO₂ to HfO₂, which should shift nothing, yet its vacuum step lies 0.26 ± 0.05 V from that of the stack with no layer, for an unknown cause. So the zero of these shifts is unsure by about that much, and those from the blank were mostly more negative than the measured ones.", "threshold_shift_of_all_cells_V": {"mean": -0.876, "standard_error": 0.071, "cells": 128, "mean_from_the_stack_with_no_layer": -0.611}, "r2SCAN": {"vacuum_step_hafnia_less_silica_eV": -1.269, "slab_gap_eV": 3.186, "highest_filled_state_shares": {"O": 0.76, "Si": 0.01, "Hf": 0.03, "Pb": 0.2}, "lowest_empty_state_shares": {"O": 0.39, "Si": 0.0, "Hf": 0.08, "Pb": 0.53}, "threshold_shift_V": 0.178, "largest_force_left_eV_per_angstrom": 0.118, "dopants": {"Pb": {"effective_coordination_number": 3.37, "oxygen_bond_angstrom": 2.343, "share_of_its_oxygens_on_Si": 0.14, "share_of_its_oxygens_on_Hf": 0.86}}, "Si_O_Si_bridges": 46, "oxygens_on_one_Si": 4, "O_O_bonds": 0}, "structure_from_the_learned_potentials": {"cell_angstrom": [10.5, 10.5, 30.0], "elements": "O O O Si O O Si Si O O O O O O Si O O Si Si O O O Si O O Si Si Si Si O O O Si Si O O O O O O O O O Si O Si O O O O O O Si Si Si O Si O Si O Si O O Si O Si Si O O O O O O O Hf Hf O O O Hf O O O Hf O Hf Hf O O O O Hf O Hf O O Hf O Hf O Hf O O Hf O Hf O O O O O O Hf O O O O Hf Hf Hf O O O O O Hf O Hf O O O Hf Hf Hf O O Hf O Hf O O O O O Pb Pb O Pb O Pb Pb Pb O O O O O O Pb Pb", "tags": "0101010001001100011110011111000000101000011100110011001110000000111100112121111221111222211111112111122221221222211122112221111212112112212211211111111111111111", "positions_angstrom": [[1.491, 1.993, 8.904], [2.162, 4.254, 10.368], [9.067, 2.102, 5.398], [5.921, 9.525, 10.752], [9.126, 8.83, 7.556], [2.758, 6.033, 12.262], [10.117, 4.784, 8.28], [3.852, 3.66, 6.567], [1.049, 8.034, 7.622], [5.332, 8.145, 10.216], [8.272, 7.332, 5.555], [5.706, 0.946, 8.125], [7.567, 1.997, 9.959], [0.324, 10.117, 9.138], [5.2, 6.271, 7.182], [8.322, 10.027, 5.36], [3.523, 3.583, 8.127], [0.839, 0.904, 9.932], [2.058, 4.598, 11.966], [0.437, 4.713, 12.258], [8.211, 9.515, 14.292], [2.605, 4.09, 5.655], [10.39, 8.672, 8.558], [2.009, 0.487, 11.008], [8.969, 6.3, 11.685], [8.614, 2.009, 11.207], [8.023, 9.872, 12.758], [9.574, 4.819, 11.401], [1.323, 4.971, 6.029], [8.034, 4.657, 5.752], [4.728, 7.453, 6.176], [4.507, 6.543, 8.629], [7.152, 0.854, 8.876], [3.943, 8.838, 6.472], [2.751, 7.855, 10.36], [4.949, 4.838, 6.477], [9.963, 4.69, 9.846], [9.481, 3.463, 7.576], [6.614, 1.457, 5.679], [8.233, 0.871, 7.657], [0.058, 4.29, 5.29], [7.117, 9.993, 9.751], [2.525, 3.492, 13.026], [3.992, 7.906, 9.316], [1.112, 4.947, 7.657], [1.286, 8.006, 6.01], [10.118, 1.611, 10.733], [3.757, 2.323, 10.355], [4.82, 10.1, 6.045], [6.773, 6.34, 7.443], [8.644, 3.541, 11.787], [10.028, 7.7, 9.773], [9.26, 3.594, 5.959], [5.319, 1.043, 6.535], [2.691, 3.068, 9.389], [2.984, 8.59, 12.995], [3.566, 0.995, 11.222], [9.29, 6.03, 7.64], [9.034, 8.709, 5.931], [0.013, 8.662, 5.282], [8.076, 6.075, 6.559], [2.578, 8.879, 5.621], [1.52, 6.485, 5.532], [8.101, 0.973, 6.034], [6.495, 9.479, 12.266], [2.344, 7.568, 11.924], [9.794, 7.682, 11.366], [0.735, 7.69, 12.084], [3.565, 8.89, 8.051], [4.25, 2.17, 6.139], [4.65, 10.49, 10.612], [8.209, 0.976, 12.397], [6.912, 5.364, 24.012], [5.18, 3.532, 20.612], [4.2, 5.601, 24.112], [4.74, 8.884, 20.383], [5.611, 1.934, 18.439], [4.221, 10.354, 15.56], [10.127, 3.605, 20.016], [4.317, 1.698, 24.151], [8.224, 0.249, 24.154], [8.762, 10.327, 19.313], [2.75, 5.697, 18.621], [9.566, 8.826, 20.364], [5.954, 0.107, 20.62], [6.982, 7.291, 23.325], [1.418, 3.557, 22.543], [5.279, 7.314, 24.545], [10.498, 3.481, 24.131], [5.283, 6.972, 20.165], [0.749, 1.679, 18.767], [9.287, 5.317, 16.923], [1.425, 0.716, 14.623], [1.637, 7.222, 19.402], [8.37, 1.297, 21.763], [0.128, 5.773, 18.7], [9.575, 9.071, 23.947], [2.68, 6.666, 21.118], [4.053, 5.288, 20.29], [7.612, 4.088, 20.962], [9.785, 1.557, 20.175], [8.041, 8.049, 24.718], [8.327, 6.174, 22.181], [9.19, 5.101, 23.706], [5.708, 1.948, 22.718], [6.74, 3.592, 19.189], [2.731, 2.107, 23.07], [4.911, 5.388, 22.297], [7.979, 5.168, 18.686], [2.346, 5.013, 23.549], [2.995, 10.49, 24.311], [8.5, 9.004, 22.236], [6.402, 3.869, 22.564], [5.408, 5.017, 18.525], [3.413, 9.593, 21.938], [2.39, 3.903, 20.714], [10.274, 6.761, 24.191], [4.19, 8.928, 23.781], [6.623, 6.916, 18.415], [6.891, 0.294, 18.746], [4.648, 3.648, 24.626], [5.508, 0.008, 24.272], [8.035, 3.288, 23.61], [8.258, 7.395, 19.79], [0.202, 7.19, 20.902], [9.225, 5.541, 20.382], [8.161, 2.132, 18.826], [9.402, 1.793, 23.488], [8.049, 7.207, 16.946], [0.223, 0.343, 24.099], [6.875, 0.279, 16.709], [1.243, 3.804, 18.675], [6.844, 0.108, 22.646], [3.005, 10.309, 14.023], [6.052, 8.944, 18.698], [2.894, 7.341, 24.007], [1.704, 0.211, 22.578], [3.851, 1.058, 12.8], [1.31, 6.818, 22.8], [5.815, 8.762, 22.378], [0.379, 1.905, 22.009], [0.047, 5.072, 22.142], [0.852, 8.787, 22.914], [3.056, 8.781, 19.24], [0.812, 2.824, 14.212], [9.12, 1.996, 16.639], [9.023, 9.009, 11.812], [1.737, 10.281, 17.882], [0.25, 3.794, 16.929], [9.703, 8.398, 15.873], [3.995, 5.275, 16.72], [5.328, 1.776, 16.091], [10.143, 6.319, 15.497], [3.04, 3.059, 18.095], [5.24, 7.074, 16.916], [8.048, 3.839, 16.332], [0.46, 10.321, 20.852], [0.37, 8.623, 18.625], [3.733, 1.918, 19.862], [6.089, 8.773, 15.537]]}, "structure_after_r2SCAN": {"cell_angstrom": [10.5, 10.5, 30.0], "elements": "O O O Si O O Si Si O O O O O O Si O O Si Si O O O Si O O Si Si Si Si O O O Si Si O O O O O O O O O Si O Si O O O O O O Si Si Si O Si O Si O Si O O Si O Si Si O O O O O O O Hf Hf O O O Hf O O O Hf O Hf Hf O O O O Hf O Hf O O Hf O Hf O Hf O O Hf O Hf O O O O O O Hf O O O O Hf Hf Hf O O O O O Hf O Hf O O O Hf Hf Hf O O Hf O Hf O O O O O Pb Pb O Pb O Pb Pb Pb O O O O O O Pb Pb", "tags": "0101010001001100011110011111000000101000011100110011001110000000111100112121111221111222211111112111122221221222211122112221111212112112212211211111111111111111", "positions_angstrom": [[1.491, 1.993, 8.904], [2.117, 4.231, 10.359], [9.067, 2.102, 5.398], [5.908, 9.531, 10.729], [9.126, 8.83, 7.556], [2.748, 5.958, 12.232], [10.117, 4.784, 8.28], [3.852, 3.66, 6.567], [1.049, 8.034, 7.622], [5.28, 8.158, 10.229], [8.272, 7.332, 5.555], [5.706, 0.946, 8.125], [7.567, 1.986, 9.963], [0.32, 10.116, 9.143], [5.2, 6.271, 7.182], [8.322, 10.027, 5.36], [3.523, 3.583, 8.127], [0.84, 0.904, 9.932], [2.007, 4.534, 11.969], [0.399, 4.737, 12.227], [8.178, 9.466, 14.248], [2.605, 4.09, 5.655], [10.39, 8.672, 8.558], [2.019, 0.482, 10.998], [8.917, 6.301, 11.66], [8.616, 2.004, 11.207], [8.024, 9.851, 12.724], [9.536, 4.822, 11.393], [1.323, 4.971, 6.029], [8.034, 4.657, 5.752], [4.728, 7.453, 6.176], [4.507, 6.543, 8.629], [7.152, 0.854, 8.876], [3.943, 8.838, 6.472], [2.705, 7.794, 10.32], [4.949, 4.838, 6.477], [9.925, 4.68, 9.839], [9.481, 3.463, 7.576], [6.614, 1.457, 5.679], [8.233, 0.871, 7.657], [0.058, 4.29, 5.29], [7.11, 9.976, 9.725], [2.405, 3.412, 13.031], [3.964, 7.893, 9.308], [1.112, 4.947, 7.657], [1.286, 8.006, 6.01], [10.126, 1.613, 10.745], [3.751, 2.348, 10.378], [4.82, 10.1, 6.045], [6.773, 6.34, 7.443], [8.619, 3.534, 11.787], [10.026, 7.684, 9.756], [9.26, 3.594, 5.959], [5.319, 1.043, 6.535], [2.686, 3.067, 9.389], [2.977, 8.495, 12.939], [3.571, 1.014, 11.239], [9.29, 6.03, 7.64], [9.034, 8.709, 5.931], [0.013, 8.662, 5.282], [8.076, 6.075, 6.559], [2.578, 8.879, 5.621], [1.52, 6.485, 5.532], [8.101, 0.973, 6.034], [6.501, 9.458, 12.229], [2.319, 7.479, 11.881], [9.776, 7.659, 11.343], [0.714, 7.628, 12.065], [3.565, 8.89, 8.051], [4.25, 2.17, 6.139], [4.675, 10.54, 10.614], [8.214, 0.96, 12.388], [6.684, 5.031, 23.542], [4.957, 3.225, 20.162], [3.972, 5.268, 23.642], [4.504, 8.551, 19.913], [5.365, 1.623, 18.093], [3.897, 10.156, 15.521], [9.904, 3.275, 19.528], [4.089, 1.365, 23.681], [7.996, -0.084, 23.684], [8.544, 9.99, 18.823], [2.55, 5.373, 18.145], [9.344, 8.497, 19.891], [5.709, -0.226, 20.169], [6.754, 6.958, 22.856], [1.19, 3.224, 22.073], [5.05, 6.981, 24.075], [10.27, 3.148, 23.661], [5.078, 6.65, 19.699], [0.551, 1.359, 18.329], [9.066, 4.898, 16.473], [1.21, 0.574, 14.524], [1.414, 6.875, 18.935], [8.143, 0.959, 21.292], [-0.083, 5.414, 18.224], [9.346, 8.738, 23.477], [2.459, 6.331, 20.652], [3.846, 4.976, 19.82], [7.4, 3.758, 20.501], [9.559, 1.234, 19.706], [7.813, 7.716, 24.248], [8.099, 5.841, 21.711], [8.962, 4.768, 23.236], [5.479, 1.615, 22.248], [6.532, 3.28, 18.737], [2.503, 1.774, 22.6], [4.682, 5.055, 21.827], [7.769, 4.843, 18.224], [2.118, 4.68, 23.079], [2.767, 10.157, 23.841], [8.271, 8.672, 21.767], [6.174, 3.536, 22.094], [5.201, 4.705, 18.048], [3.18, 9.248, 21.467], [2.17, 3.567, 20.224], [10.045, 6.428, 23.722], [3.962, 8.595, 23.311], [6.431, 6.596, 17.949], [6.658, -0.013, 18.336], [4.419, 3.315, 24.156], [5.28, -0.324, 23.802], [7.807, 2.955, 23.14], [8.038, 7.067, 19.328], [-0.025, 6.856, 20.433], [9.01, 5.212, 19.922], [7.927, 1.796, 18.394], [9.174, 1.46, 23.018], [7.864, 6.89, 16.504], [-0.006, 0.01, 23.629], [6.631, 0.17, 16.297], [1.036, 3.441, 18.186], [6.616, -0.225, 22.176], [2.804, 10.225, 13.914], [5.841, 8.634, 18.206], [2.665, 7.008, 23.537], [1.476, -0.122, 22.108], [3.805, 1.01, 12.829], [1.082, 6.486, 22.33], [5.587, 8.429, 21.908], [0.147, 1.578, 21.538], [-0.182, 4.732, 21.665], [0.624, 8.454, 22.444], [2.838, 8.421, 18.773], [0.522, 2.686, 14.048], [8.693, 1.455, 16.094], [9.04, 9.008, 11.782], [1.524, 9.993, 17.426], [0.095, 3.459, 16.409], [9.618, 7.98, 15.58], [3.811, 5.028, 16.219], [4.906, 1.685, 15.854], [9.86, 5.892, 15.012], [2.84, 2.683, 17.606], [5.079, 6.79, 16.417], [7.787, 3.434, 15.934], [0.236, 9.992, 20.374], [0.139, 8.265, 18.159], [3.485, 1.604, 19.46], [5.878, 8.623, 15.192]]}, "run_times": ["melt and quench of 2 cells with the learned potential PET-MAD, 64 runs (160 atoms): 1,930 to 5,071 s each on 4 vCPUs (AMD EPYC, Intel Xeon).", "r²SCAN relaxation, 128 runs (160 atoms): 90 to 915 s each on 16 vCPUs (AMD EPYC, Intel Xeon).", "HSE06 single point, 4 runs (160 atoms): 415 to 471 s each on 16 vCPUs (AMD EPYC)."]}